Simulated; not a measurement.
{"formula": "Y2Ni4ZnGa3", "space_group": "P-4m2", "property": "orbital make-up of the electronic states", "method": {"name": "r²SCAN, with Löwdin's projections of the states", "program": "our DFT code", "known_error": "In our tests on 61 crystals, our DFT code and VASP agreed within 0.05 eV on a centre and 1 point on a share nine times in ten, but another choice of orbitals often changes a share by 10 to 60% of itself, and typically moves a centre by 0.1 eV, or by 0.3 for an early metal's d and 0.7 for a metal's p."}, "notes": ["Our DFT code projects the states on free atoms' orbitals, made orthogonal by Löwdin's method, and our own script averages over energy, so counts and shares are approximate.", "A shell's centre is the mean energy of the middle 80% of its filled states, over all its element's atoms, and its marks are the means around their 10% and 90% points. Its count includes its share of the bonds, so a formally empty shell has one too.", "In our tests against measurement (in arXiv:1505.05245 and arXiv:2007.11150), r²SCAN put the d states of Zn and Cd 1.6 to 3.2 eV too high.", "Energies are from the Fermi level, and states are counted down to −12 eV, or −17 for Y 4d, Zn 3d, Ga 4s and Ga 4p. A shell may have gaps between its marks, so its centre is a mean and needn't be a level. Weight in a distant band can pull a mark far out, and the centre too.", "Densities of states are of both spins, and are converged to about 5%, except beside narrow peaks and in dips. Those at the Fermi level are averaged over about 0.1 eV, so beside a steep edge they take in its tail.", "The rest of the states lies in shells that aren't named, such as most elements' outer s, or in no orbital, as between the atoms. Most metals' empty p shells aren't projected on, so their neighbours' counts and shares take in part of that weight.", "The d shell of Y is wide enough to take in part of the neighbours' states, so its weight in the filled states and at the Fermi level can be too high."], "caution": "The crystal's structure or ground state is in some doubt; see the notes after the results.", "structure": {"cell": {"a": 3.97, "c": 10.113}, "sites": [["Y", "2g", 0, 0.5, 0.2496], ["Ni", "1a", 0, 0, 0], ["Ni", "1b", 0.5, 0.5, 0], ["Ni", "2g", 0, 0.5, 0.6381], ["Zn", "1c", 0.5, 0.5, 0.5], ["Ga", "1d", 0, 0, 0.5], ["Ga", "2g", 0, 0.5, 0.872]], "relaxed_in": "r²SCAN", "starting_structure": "a calculated one from the Alexandria database"}, "values": {"filled_shells": {"Y 4d": {"electrons_per_atom": 2.1, "centre_eV": -2.56, "lower_mark_eV": -6.7, "upper_mark_eV": -0.3}, "Ni 3d": {"electrons_per_atom": 8.9, "centre_eV": -1.95, "lower_mark_eV": -3.1, "upper_mark_eV": -1.1}, "Zn 3d": {"electrons_per_atom": 9.9, "centre_eV": -7.35, "lower_mark_eV": -7.6, "upper_mark_eV": -7.0}, "Ga 4s": {"electrons_per_atom": 1.3, "centre_eV": -6.94, "lower_mark_eV": -8.8, "upper_mark_eV": -2.8}, "Ga 4p": {"electrons_per_atom": 2.6, "centre_eV": -2.91, "lower_mark_eV": -5.8, "upper_mark_eV": -0.6}}, "states_at_the_fermi_level_per_eV_per_atom": 0.62, "mean_states_per_eV_per_atom_in_ranges_from_the_fermi_level": {"−1.5 to 0 eV": 0.77, "−0.3 to 0 eV": 0.62, "0 to 0.3 eV": 0.7, "0 to 1.5 eV": 0.52}, "shares_at_the_fermi_level_percent": {"Ni 3d": 35, "Y 4d": 25, "Ga 4p": 25, "Ga 4s": 3, "the rest": 12}, "states_at_the_fermi_level_per_eV_per_atom_of_its_element": {"Y 4d": 0.79, "Ni 3d": 0.54, "Zn 3d": 0.017, "Ga 4s": 0.056, "Ga 4p": 0.52}}, "ground_state": {"method": "r²SCAN", "program": "our DFT code", "energy_above_hull_meV_per_atom": 30, "magnetic_order": "antiferromagnetic", "kind_of_order_is_decided_in_this_method": false}, "notes_on_the_results": {"notes": ["Within 1.5 eV of the Fermi level the density of states, per eV and atom and averaged over about 0.1 eV, is highest (2.57) at the lower end of that range. Within 1.5 eV of the Fermi level it is lowest (0.34) at +1.25 eV.", "The remaining notes are on the crystal's structure and ground state.", "The magnetic order is undecided, since the lowest states are too close to rank with confidence. DFT often gives a metal weak moments that the real one lacks, so this one's may not be real."]}, "run_times": {"this_property": ["Our DFT code, r²SCAN single point with density of states (20 atoms, 243 k-points, 1,156-point k-mesh for the density of states, spin-polarised): 2.7 min on 16 vCPUs (AMD EPYC)."]}}